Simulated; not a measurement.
{"material": "amorphous Ge₃₇Te₅₆Se₇", "family": "selector and phase-change alloys", "design": {"base": "Te", "second": "Ge", "second_percent": 37, "third": "Se", "third_percent": 7, "fourth": null, "fourth_percent": 0}, "nominal_atomic_percent": {"Ge": 37.0, "Se": 7.0, "Te": 56.0}, "method": "One cell of this glass, which learned potentials quenched from the melt and DFT then relaxed. One cell's values scatter about the glass's. The melts were cooled under a load, which was chosen to bring six trial glasses near their measured densities. So fast a quench leaves more disorder than a real glass has, and the composition may really crystallise or unmix. VASP then calculated the cells in r²SCAN+rVV10 at one k-point, without spin. A cell counts as relaxed if no force is over 0.15 eV/Å. A learned potential proposes how the ions follow a strain or a field, and directions in which it slides are pinned. That can leave one cell's modulus a fifth too high. The moduli are Voigt's averages, an upper bound. Neighbours are counted within 0.4 Å of the sum of their covalent radii but not across four-membered rings, and their means are over the atoms. The mean bond length averages each kind of bond's median. The formation energy is from the elements' crystals and molecules, whose runs had their own cutoff and k-meshes, with no correction. The electrons' responses are plain r²SCAN's. The spectrum is of independent electrons on a finer mesh, with the empty bands raised by HSE06's shift. Tauc's line is fitted where α is 100,000 to 400,000 per cm. The index is at 1550 nm, from that spectrum alone. The index leaves out the defects' absorption, below the Tauc gap or under 0.25 eV in r²SCAN. A nearly gapless cell's index can be a fifth from the others'.", "check_against_measurements": {"summary": "Against measurements on chalcogenide films and glasses, this method's mean error, and its root-mean-square error in a change, were: density 3% low and 4% (32 cases, and 1 with no value); Young's modulus 14% low and 20% (32 cases); index 7% high and 11% (18 cases); dielectric constant κ 4% high and 24% (8 cases, and 2 with no value); Tauc gap 22% low and 29% (27 cases). Over amorphous materials of all sorts, they were 1% high and 2% for 50 bond lengths, and 1% high and 13% for 53 coordination numbers. Between like materials the Tauc gap did no better than predicting no change. There were too few cases to judge dielectric constant κ. No formation energy or thermal conductivity was compared.", "properties": {"density": {"bar": "met", "least_change_taken_as_resolved": "10%"}, "Young's modulus": {"bar": "missed, with an error in a change of 20%, against a bar of 13% and 44% for predicting no change", "least_change_taken_as_resolved": "22%"}, "refractive index": {"bar": "missed, with an error in a change of 11%, against a bar of 3.5% and 22% for predicting no change", "least_change_taken_as_resolved": "13%"}, "mean bond length": {"bar": "missed, with an error in a change of 2.7% among films, against a bar of 2% and 22% for predicting no change", "least_change_taken_as_resolved": "4%"}, "mean coordination number": {"bar": "missed, with an error in a change of 13% (15% among films), against a bar of 10% and 69% for predicting no change", "least_change_taken_as_resolved": "17%"}}, "failed": {"Tauc gap, between like materials": "an error in a change of 29%, against a bar of 9% and 24% for predicting no change"}}, "atoms_in_the_cell": {"Ge": 37, "Se": 7, "Te": 56}, "density_g_per_cm3": 5.37, "youngs_modulus_gpa": 24.3, "mean_coordination": 2.72, "mean_bond_length_angstrom": 2.664, "formation_energy_ev_per_atom": 0.026, "bulk_modulus_gpa": 18.49, "shear_modulus_gpa": 9.485, "failures": [], "structure_from_the_learned_potential": {"cubic_cell_side_angstrom": 14.598, "positions_angstrom": {"Ge": [[0.521, 14.201, 1.677], [9.056, 2.026, 11.345], [6.251, 0.42, 8.621], [4.698, 4.758, 2.947], [4.911, 0.794, 2.575], [12.758, 4.502, 5.581], [8.176, 1.831, 2.513], [7.38, 8.777, 0.401], [1.863, 7.757, 4.306], [4.275, 9.796, 8.809], [14.192, 10.984, 13.802], [9.478, 10.26, 12.836], [9.804, 5.63, 11.707], [11.737, 11.654, 6.107], [3.274, 12.178, 13.988], [1.841, 1.366, 12.031], [7.645, 13.18, 4.76], [2.082, 2.827, 1.861], [12.413, 14.553, 12.983], [13.784, 3.48, 8.655], [12.494, 6.134, 3.752], [3.911, 6.593, 6.886], [6.503, 4.311, 9.553], [3.15, 10.094, 12.477], [6.224, 11.519, 2.331], [13.985, 0.415, 6.238], [1.247, 7.258, 10.581], [3.828, 13.05, 10.418], [8.539, 5.44, 3.038], [12.393, 7.835, 13.11], [2.723, 3.842, 9.201], [5.107, 9.789, 4.918], [12.349, 3.491, 13.325], [1.264, 7.059, 0.494], [3.46, 6.685, 11.371], [0.485, 11.683, 4.713], [13.278, 8.326, 7.328]], "Se": [[5.29, 9.804, 1.04], [2.438, 8.449, 2.17], [3.805, 7.919, 13.371], [3.47, 2.583, 3.816], [14.196, 1.589, 13.238], [10.587, 6.443, 13.809], [2.69, 5.604, 4.685]], "Te": [[12.762, 13.81, 10.528], [6.803, 13.38, 0.591], [13.81, 8.271, 4.588], [1.367, 11.646, 1.216], [2.811, 0.676, 0.566], [7.721, 4.236, 12.32], [5.191, 7.307, 9.573], [9.966, 13.676, 6.212], [1.37, 14.209, 4.32], [5.216, 0.553, 11.022], [1.637, 13.177, 11.905], [2.642, 9.324, 6.27], [9.044, 13.96, 2.138], [7.523, 8.546, 12.406], [1.275, 9.831, 10.525], [4.554, 12.504, 4.011], [10.582, 1.505, 13.971], [0.332, 3.228, 6.132], [13.249, 8.865, 0.723], [14.03, 6.08, 12.045], [12.469, 11.875, 3.568], [1.241, 5.932, 8.344], [14.093, 2.814, 2.328], [10.104, 13.021, 9.82], [11.668, 9.718, 11.463], [6.544, 9.861, 7.25], [14.008, 12.243, 7.251], [6.408, 7.31, 5.705], [10.161, 7.309, 3.793], [6.254, 2.664, 0.998], [6.962, 6.275, 1.126], [10.134, 3.525, 2.244], [9.534, 10.186, 0.854], [6.959, 4.466, 4.971], [8.825, 12.731, 12.207], [3.461, 4.125, 11.72], [10.804, 9.444, 6.947], [7.38, 12.731, 7.888], [12.261, 12.624, 0.098], [1.268, 1.629, 9.295], [8.063, 2.266, 8.547], [13.658, 5.471, 1.469], [11.25, 3.627, 10.775], [8.122, 10.559, 3.847], [10.87, 2.675, 5.662], [4.194, 0.634, 7.01], [11.908, 1.491, 8.048], [7.034, 1.452, 4.821], [3.044, 4.808, 0.539], [5.321, 10.994, 11.142], [11.97, 0.135, 4.222], [3.289, 12.692, 7.876], [9.575, 7.437, 9.826], [8.543, 5.456, 8.183], [12.0, 5.925, 7.582], [4.602, 3.849, 7.349]]}}, "structure_relaxed_by_dft": {"cubic_cell_side_angstrom": 14.753, "positions_angstrom": {"Ge": [[0.521, 14.364, 1.669], [9.114, 2.093, 11.401], [6.383, 0.43, 8.648], [5.094, 4.657, 2.757], [4.974, 0.739, 2.734], [12.959, 4.574, 5.718], [8.193, 1.87, 2.712], [7.5, 8.872, 0.382], [1.829, 7.827, 4.384], [4.289, 9.712, 8.963], [14.319, 11.178, 13.912], [9.658, 10.409, 13.049], [9.973, 5.749, 11.809], [11.717, 11.856, 6.175], [3.282, 12.275, 14.135], [1.745, 1.445, 12.31], [7.522, 13.292, 4.795], [2.231, 2.879, 1.917], [12.409, 14.703, 13.072], [13.984, 3.473, 8.831], [12.75, 6.151, 3.789], [3.882, 6.518, 6.839], [6.602, 4.429, 9.664], [3.081, 10.164, 12.631], [6.303, 11.562, 2.351], [14.148, 0.408, 6.378], [1.26, 7.246, 10.743], [3.854, 13.18, 10.544], [8.781, 5.588, 2.925], [12.556, 7.984, 13.205], [2.816, 3.892, 9.281], [5.117, 9.804, 4.961], [12.382, 3.509, 13.473], [1.384, 7.113, 0.518], [3.5, 6.717, 11.542], [0.369, 11.844, 4.718], [13.342, 8.572, 7.339]], "Se": [[5.38, 9.818, 1.057], [2.464, 8.531, 2.262], [3.74, 8.007, 13.568], [3.632, 2.655, 3.86], [14.192, 1.586, 13.413], [10.761, 6.571, 13.923], [2.624, 5.679, 4.769]], "Te": [[12.839, 14.021, 10.57], [6.914, 13.411, 0.558], [13.947, 8.358, 4.603], [1.346, 11.79, 1.206], [2.844, 0.692, 0.619], [7.858, 4.353, 12.382], [5.314, 7.32, 9.854], [9.931, 13.914, 6.295], [1.31, 14.383, 4.35], [5.382, 0.463, 11.081], [1.663, 13.361, 12.058], [2.576, 9.508, 6.215], [9.037, 14.142, 2.198], [7.675, 8.725, 12.531], [1.198, 9.826, 10.712], [4.558, 12.639, 3.898], [10.594, 1.51, 14.083], [0.349, 3.199, 6.294], [13.469, 9.029, 0.624], [14.089, 6.14, 12.109], [12.445, 12.195, 3.663], [1.239, 5.923, 8.493], [14.413, 2.868, 2.453], [10.153, 13.155, 9.951], [11.828, 9.89, 11.572], [6.472, 9.883, 7.326], [14.058, 12.245, 7.293], [6.407, 7.332, 5.827], [10.479, 7.419, 3.635], [6.342, 2.681, 1.04], [7.245, 6.283, 0.891], [10.23, 3.498, 2.268], [9.662, 10.276, 0.954], [7.207, 4.648, 4.774], [8.919, 12.874, 12.361], [3.64, 4.145, 11.773], [10.82, 9.57, 6.896], [7.522, 12.897, 7.911], [12.374, 12.811, 0.087], [1.33, 1.68, 9.482], [8.154, 2.35, 8.606], [13.864, 5.432, 1.484], [11.335, 3.68, 10.866], [8.185, 10.53, 3.849], [11.026, 2.795, 5.918], [4.216, 0.601, 7.098], [12.086, 1.418, 8.294], [6.914, 1.339, 4.961], [3.076, 4.835, 0.475], [5.278, 11.068, 11.299], [12.084, 0.344, 4.412], [3.37, 12.825, 7.986], [9.739, 7.538, 9.889], [8.685, 5.544, 8.293], [12.193, 6.092, 7.657], [4.682, 3.864, 7.419]]}}, "run_times": ["melt and quench on a learned NEP in LAMMPS, and an anneal on PET-MAD-S 1.6, 6 runs (100 atoms): 775 to 1,205 s each on 4 vCPUs (AMD EPYC).", "r²SCAN+rVV10 relaxation in VASP, 6 runs (100 atoms): 606 to 1,478 s each on 16 vCPUs (AMD EPYC, Intel Xeon).", "r²SCAN response to a field in VASP, 4 runs (100 atoms): 1,554 to 3,648 s each on 16 vCPUs (AMD EPYC).", "r²SCAN+rVV10 force constants in VASP, 4 runs (100 atoms): 397 to 776 s each on 16 vCPUs (AMD EPYC, Intel Xeon).", "r²SCAN+rVV10 elastic constants in VASP, 6 runs (100 atoms): 849 to 1,468 s each on 16 vCPUs (AMD EPYC, Intel Xeon).", "HSE06 levels in VASP, 4 runs (100 atoms): 154 to 304 s each on 16 vCPUs (AMD EPYC).", "r²SCAN optical spectrum in VASP, 4 runs (100 atoms): 448 to 822 s each on 16 vCPUs (AMD EPYC)."]}